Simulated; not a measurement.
{"film": "amorphous In–Ga–Zn oxide (In:Ga:Zn = 2:1:2)", "defect": "one added H", "method": "Plane-wave PAW DFT in VASP 6.6.1, with the potentials In_d, Ga_d_GW, Zn, O and H, at 450 eV, in a periodic amorphous cell of about 72 metal atoms, made self-consistent at the one k-point (¼, ¼, ¼). Each run begins with a rough one in PBEsol, which in a charged cell gives a BRMIX warning, as it starts from neutral atoms. Every run is a single point at a structure that r²SCAN relaxed in our DFT code, in a cell that a learned potential had quenched. A defect's structure is a minimum from a search about one site. It needn't be the lowest there, nor its charge the stable one. The cell has one defect for about 100 O, and a uniform background cancels any charge. Its O are matched to the perfect film's by the least movement, which also names any vacant site, and a distance from the defect is from the nearest of that site and its H. r²SCAN and LAK are meta-GGAs, and HSE06 is a screened hybrid. A quadrupole coupling, as NMR sees it, is C_Q = eQV_zz/h, where V_zz is the largest principal value in size of the electric field gradient at the nucleus, with the atoms at rest and no spin. η is that tensor's asymmetry, from 0 to 1, and near 1 the sign of C_Q means little. Q is 2.85783 for ²H, −25.58 for ¹⁷O, 772 for ¹¹⁵In, 107 for ⁷¹Ga and 122 for ⁶⁷Zn, in mb (Pyykkö, Mol. Phys. 116, 1328, 2018), the last good to 8%. The cores are frozen, so their polarisation is left out. The atoms described are any H, any hydroxyl's O, the nearest metal to any H on metal and, where electrons are trapped, the nearby metal or pair of metals whose spheres gain most s electrons in r²SCAN. Beside an H, those must also match the metals that hold the electrons in our DFT code. If that leaves no O or no metal, the most changed one is added, which is that within 4 Å whose 1s level the defect moves most, up or down. In, Ga and Zn count as bonded to O within 2.65, 2.35 and 2.5 Å, and to H within 2.45, 2.2 and 2.25, and H to O within 1.3.", "film's_making": "The film is modelled by 7 cubic, periodic and stoichiometric cells of 161 atoms, with no surface and no hydrogen of their own. A learned potential cooled each from a melt, at 10 K/ps from 1,900 to 700 K, at no pressure. 1 more of this film's cells was dropped for beginning to crystallise. r²SCAN relaxed the cells to zero pressure, though a cube keeps a shear stress of about 1 GPa, and aged them: it put a vacancy (neutral, and +2) or a proton at each O, or a hydride beside each metal atom, relaxed, undid that and relaxed again, and kept any form that was over 0.04 eV lower with no O–O or metal–metal bond. A wider search can still find lower ones. A sputtered or ALD film isn't made so, and its structure may differ.", "known_errors": "Against PySCF's r²SCAN with all electrons in 11 small molecules, the gradients at In, Ga and Zn were on average 10 to 12% too small with the usual potentials, and 2 to 4% with semicore ones, which free the next s and p shells. With either they were about 4% too small at O, and 3% too large at H. In four cells of amorphous InGaZnO₄, semicore potentials raised In's by 10%, Ga's by 9% and Zn's by 4%. No value here is corrected for that. In five defects' cells with the usual potentials, a cutoff of 600 eV or four k-points moved an element's in r²SCAN by under 1% on average. No larger cell was tried, and no second code has repeated a film.", "lab_check": "Against seven measured couplings of Zn, Ga and O in crystalline oxides and hydroxides, r²SCAN's median miss was 20%, which misses our bar of 15%, LAK's 20% and HSE06's 18%. r²SCAN's were 20 to 26% too small at three Ga, 43% at the one Zn, and up to 17% too large at three O. With semicore potentials, which we tried afterwards, its median miss was 18%. We found none at In or H, or in a film.", "series": "Quadrupole couplings: added H atoms in amorphous In–Ga–Zn oxide (In:Ga:Zn = 2:1:2)", "cell": {"name": "cell 2, site 97", "atoms_with_no_defect": "In28 Ga14 Zn28 O91", "side_Å": 12.71, "film's_density_g/cm³": 6.03}, "charge": "−1", "hydrogen_is": "a hydroxyl", "atoms_within_4_Å_of_the_defect_or_described_below,_by_their_numbers_in_this_cell,_xyz_in_Å": "H 161: 0.00 0.00 0.00; O 123: 0.91 0.12 -0.36; O 125: -1.54 -1.22 -0.16; O 129: -1.12 1.66 -0.67; Ga 28: 0.42 1.56 -1.66; In 14: 0.55 -1.69 -1.59; O 107: 0.70 -1.46 2.03; Zn 49: -2.58 0.29 0.58; In 19: 2.33 -0.28 1.34; Zn 51: -0.56 -2.53 0.99; In 24: -0.18 2.65 1.19; O 74: 0.02 -0.03 -2.96; O 99: 1.15 1.23 2.43; O 137: -1.64 1.34 2.13; O 97: 0.76 -3.24 -0.24; In 4: -0.43 -0.11 3.35; O 93: 1.03 3.20 -0.47; Zn 66: -2.71 -1.98 -1.56; O 75: 2.51 -1.58 -2.37; O 134: -1.02 -2.53 -2.65; O 158: 3.67 1.13 0.22; O 114: 1.77 1.93 -2.82; In 8: 4.18 -1.13 -0.60", "about_this_form": ["In r²SCAN this form's highest filled level lies over the conduction edge or within 0.3 eV of it, so in a larger cell the band may take its electrons.", "Its H is bonded as at charge +1, and metals nearby trap the two further electrons. Except in Ga-rich films with no In, such forms nearly always lie over their site's form at +1 in HSE06, even with the Fermi level at the conduction edge."], "nuclei": [{"nucleus": "²H of atom 161", "is": "a hydroxyl's H", "neighbours_(and_how_many_O_each_metal_has)": "nearest O at 0.983 and 1.97 Å; its O has Ga at 2.00 Å (5 O), In at 2.22 Å (6 O), In at 2.26 Å (5 O)", "C_Q_MHz": {"r²SCAN": 0.243, "LAK": 0.242, "HSE06": 0.245}, "η": {"r²SCAN": 0.01, "LAK": 0.01, "HSE06": 0.01}}, {"nucleus": "¹⁷O of atom 123", "is": "a hydroxyl's O", "neighbours_(and_how_many_O_each_metal_has)": "Ga at 2.00 Å (5 O), In at 2.22 Å (6 O), In at 2.26 Å (5 O); H at 0.983 Å", "from_the_defect_Å": 0.98, "in_the_perfect_film": "Ga at 1.88 Å (5 O), In at 2.08 Å (5 O), In at 2.12 Å (6 O)", "moved_from_there_Å": 0.42, "in_the_perfect_film_in_r²SCAN": {"C_Q_MHz": 5.21, "η": 0.52}, "C_Q_MHz": {"r²SCAN": -5.08, "LAK": -5.48, "HSE06": -4.99}, "η": {"r²SCAN": 0.23, "LAK": 0.19, "HSE06": 0.22}}, {"nucleus": "¹¹⁵In of atom 8", "is": "a metal with a share of the trapped electrons", "neighbours": "O at 2.16, 2.18, 2.35, 2.46 and 2.47 Å; nearest metal In at 2.81 Å", "from_the_defect_Å": 4.37, "in_the_perfect_film": "O at 2.07, 2.09, 2.12, 2.21 and 2.26 Å; nearest metal Zn at 2.94 Å", "moved_from_there_Å": 0.26, "s_electrons_gained_in_r²SCAN": 0.16, "in_the_perfect_film_in_r²SCAN": {"C_Q_MHz": -224, "η": 0.23}, "C_Q_MHz": {"r²SCAN": -334, "LAK": -350, "HSE06": -363}, "η": {"r²SCAN": 0.49, "LAK": 0.47, "HSE06": 0.47}}, {"nucleus": "¹¹⁵In of atom 19", "is": "a metal with a share of the trapped electrons", "neighbours": "O at 2.13, 2.21, 2.24, 2.26 and 2.33 Å; nearest metal In at 2.81 Å", "from_the_defect_Å": 2.71, "in_the_perfect_film": "O at 2.08, 2.08, 2.08, 2.10 and 2.28 Å; nearest metal Ga at 3.20 Å", "moved_from_there_Å": 0.28, "s_electrons_gained_in_r²SCAN": 0.06, "in_the_perfect_film_in_r²SCAN": {"C_Q_MHz": -233, "η": 0.85}, "C_Q_MHz": {"r²SCAN": -232, "LAK": -237, "HSE06": -250}, "η": {"r²SCAN": 0.86, "LAK": 0.86, "HSE06": 0.85}}], "other_atoms_within_4_Å": {"columns": "the atom (and its neighbours), its distance from the defect in Å, C_Q in MHz in the perfect film in r²SCAN, the same here in r²SCAN, LAK and HSE06, and η here in r²SCAN", "rows": ["O 125 (InZn3) 1.97 2.59 2.82 2.69 2.89 0.35", "O 129 (In2GaZn) 2.11 2.77 -3.18 -3.10 -3.21 0.84", "Ga 28 (5 O) 2.32 -31.1 -41.2 -41.5 -42.9 0.42", "In 14 (6 O) 2.38 254 236 235 246 0.05", "O 107 (In3Zn) 2.59 2.59 2.26 2.19 2.31 0.48", "Zn 49 (5 O) 2.66 -19.9 -17.2 -17.6 -17.8 0.82", "Zn 51 (4 O) 2.78 -16.4 -15.4 -15.5 -15.8 0.24", "In 24 (6 O) 2.91 129 117 116 124 0.81", "O 74 (In2GaZn) 2.96 1.80 -1.74 -1.69 -1.73 0.68", "O 99 (In4) 2.96 -0.91 -0.80 -0.67 -0.92 0.56", "O 137 (In2GaZn) 3.00 -1.89 -1.91 -1.86 -1.95 0.85", "O 97 (InGaZn) 3.34 -5.47 -5.58 -5.28 -5.85 0.83", "In 4 (6 O) 3.38 146 145 144 154 0.74", "O 93 (In2GaZn) 3.40 1.71 -1.10 -1.02 1.20 0.95", "Zn 66 (4 O) 3.70 30.0 29.2 29.9 29.4 0.01", "O 75 (In3Ga) 3.79 2.74 2.27 2.28 2.52 0.89", "O 134 (In2Zn2) 3.81 3.15 3.14 3.02 3.32 0.58", "O 158 (In2GaZn, was In2Ga) 3.84 5.99 -1.95 -2.05 -2.20 0.90", "O 114 (InGaZn) 3.85 5.01 4.66 4.40 4.84 0.28"]}, "run_times": ["r²SCAN ground state, with core levels and field gradients, in VASP, 2 runs (161 to 162 atoms): 639 to 692 s each on 16 vCPUs (AMD EPYC).", "LAK ground state, with core levels and field gradients, in VASP (162 atoms): 748 s on 16 vCPUs (AMD EPYC).", "HSE06 ground state, with core levels and field gradients, in VASP (162 atoms): 3,993 s on 16 vCPUs (AMD EPYC)."]}